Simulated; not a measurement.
{"formula": "Ag2SeO3", "space_group": "P2_1/c", "property": "point defect", "of": {"defect": "Li on Ag's site", "site": ["Ag", "4e", 0.2217, 0.7492, 0.0965]}, "method": {"name": "r²SCAN supercell at one k-point, searched from several starting structures in PBEsol, corrected for its size, and set against HSE06's band edges", "program": "VASP 6.6.1, with our DFT code for the band edges and the permittivity, and pydefect 0.10.1 for the correction", "known_error": "This sort of defect wasn't checked systematically, but donors' levels deeper than 0.1 eV were 0.4 eV from measured ones on average, and anion vacancies' 0.6 eV; formation energies were 0.5 eV off for Schottky and Frenkel pairs, nearly all in halides, and a like calculation of neutral oxygen vacancies was 0.8 eV off."}, "notes": ["The remaining notes are on the crystal's structure and ground state.", "r²SCAN puts Cu's and Ag's filled d levels too high, so such a compound's gap is typically 0.8 to 1.5 eV too narrow, and can close."], "caution": "Some of these results are doubtful; see the notes after them.", "values": {"host_band_gap_eV": 3.35, "stable_charges": [0, -2], "transition_levels": [{"charges": "0/-2", "above_valence_band_eV": 3.09, "below_conduction_band_eV": 0.26}], "formation_energy_with_fermi_level_at_valence_band_top_eV": {"0": 0.23, "-2": 6.42}, "formation_energy_with_fermi_level_in_mid_gap_eV": 0.23, "growth_for_these_energies": {"chemical_potentials_from_elements_at_0_K_eV": {"Li": -3.54, "Ag": -0.13}, "in_equilibrium_with": ["solid Ag₂Se from the Materials Project", "solid Li₂SeO₃ (structure by analogy)"]}}, "structure": {"cell": {"a": 4.821, "b": 10.358, "c": 6.986, "beta": 89.7}, "sites": [["Ag", "4e", 0.2293, 0.0848, 0.1271], ["Ag", "4e", 0.2217, 0.7492, 0.0965], ["Se", "4e", 0.2515, 0.0924, 0.6578], ["O", "4e", 0.1034, 0.6064, 0.8557], ["O", "4e", 0.2739, 0.5347, 0.313], ["O", "4e", 0.3124, 0.2186, 0.812]], "relaxed_in": "r²SCAN", "starting_structure": "a calculated one from the Materials Project"}, "ground_state": {"method": "r²SCAN", "program": "our DFT code", "energy_above_hull_meV_per_atom": 0, "magnetic_order": "none"}, "notes_on_the_results": {"notes": ["Charges from +2 to −2 were calculated, in a supercell of 96 atoms whose images lie 11.9 Å apart. There, at one mean-value k-point, away from Γ, VASP relaxed 19 defect structures with PBEsol, and then, with r²SCAN, the best at each charge that the defect held. A relaxation stops, often at its first step in the second functional, once it is predicted to gain under 4 meV more in the first or 8 meV in the second, and that gain is counted. One that runs out of steps may have up to 50 meV left. The size correction (after Kumagai and Oba) uses a static permittivity of 8.4 to 11.7 by axis. Of two sites it is on the one that is lowest at a charge of 0, by 0.10 eV in PBEsol. Its other charges were started only there, and on another site its levels may differ.", "Aligned by the mean electrostatic potential, HSE06's valence-band top lies 0.82 eV below r²SCAN's, and its conduction-band bottom 0.35 eV above r²SCAN's, whose gap is 2.18 eV with the supercell's settings. Unless it is said below, a deep level stays put while those edges move, so its depth changes by that edge's shift.", "The level (0/−2) takes more than one electron at once (negative U), and there the charge −1 lies 0.42 eV higher.", "At a charge of 0, it has 5 O at 2.02 to 2.79 Å, where Ag had 5 O at 2.31 to 2.70 Å, and lies 0.5 Å off the site. At a charge of −2, it has 5 O at 2.01 to 2.69 Å, where Ag had 5 O at 2.31 to 2.70 Å, and lies 0.6 Å off the site, and 2 O atoms have moved 0.7 to 0.8 Å off their sites. At a charge of +1 the defect has the localised hole. 59% of its orbital is on one Ag, with 15% in all on two O nearby. The Ag's 3 bonds to O, of 2.31 to 2.38 Å, shorten by between 0.10 and 0.18 Å.", "By these energies the crystal can't form from O₂ at 1000 K and 1 bar (−1.10 eV for O), so the growth that needs the least of that gas is taken, whether or not it is the best.", "At a charge of −2 the defect can capture a hole from the valence-band top, which frees 2.67 eV. Its luminescence isn't settled, since its level (−1/−2) turns on whether one of its orbitals moves with a band edge, which is in doubt, so these numbers are only for information. The atoms then move, by 20.8 amu^½ Å in mass-weighted distance, and give 0.69 eV to phonons, so the emission peaks at 1.99 eV. Of that relaxation, 0.15 eV is the correction for the cell's size, mostly for the ions' polarisation beyond it. The motion and its forces are only those within the cell. By the forces that set off that motion, the phonons' mean energy is 25 meV, and so the Huang–Rhys factor is 28. That makes the band 0.31 eV wide at half its height in the cold, and 0.46 eV at 300 K. The two states' parabolas cross 1.4 eV up, which is the classical barrier to capture without light. Any error in HSE06's gap passes into these energies. This capture is at the level (−1/−2), 2.67 eV above the valence-band top and 0.68 eV below the conduction-band bottom. That isn't among the levels above, since the state at a charge of −1 misses being stable by 0.42 eV where it comes nearest. In that state, with one unpaired electron and 41% of the atoms' spin on four Ag, it has 5 O at 2.01 to 2.76 Å, where Ag had 5 O at 2.31 to 2.70 Å, and lies 0.7 Å off the site.", "At a charge of −2 at least one starting structure didn't settle, or rearranged the whole cell, and is left out. That near the conduction-band bottom, and at so high a charge, (0/−2) may not lie in the gap at all, given the error of the correction for the cell's size.", "A hole traps itself beside it by 0.49 eV, and in the perfect crystal by 0.44 eV, so the defect hardly binds it, and the energy and levels at a charge of +1 aren't counted.", "These numbers aren't settled, and are only for information. With the Fermi level at the valence-band top, the formation energy came out at 1.64 eV at a charge of +2, −0.26 eV at +1 and 3.75 eV at −1. A localised carrier's energy is from an orbital of the distorted cell without it, and moves with its band edge from r²SCAN to HSE06. Counted from the valence-band top, the runs put the level (+1/0) at 0.49 eV.", "With the Fermi level less than 0.14 eV below the conduction-band bottom its energy is below zero, so it would form until it had pushed the Fermi level back.", "The level (0/−2) lies inside r²SCAN's own conduction band, and would leave the gap if it moved with that edge to HSE06's. An electron that might trap itself beside it wasn't sought. This Li has its usual valence at a charge of 0, so at −2 the last electrons may be trapped on the host's atoms beside it. Only the nearest neighbours are listed, so longer bonds may be left out. HSE06 often makes so wide a gap too narrow, by a few tenths of an eV or, in the widest, by over 2 eV, so levels may lie further from one edge or both than is given, and one just inside the true gap may be missed. The edges' error also passes into the formation energies of charged states, and of those with a shallow or localised carrier."]}, "run_times": {"this_property": ["Our DFT code, r²SCAN single point (24 atoms, 36 k-points): 17 s on 4 vCPUs (AMD EPYC).", "Our DFT code, HSE06 single point with band energies (24 atoms, 45 k-points, bands at 3 k-points): 5.8 min on 16 vCPUs (AMD EPYC).", "Our DFT code, r²SCAN single point with band energies (24 atoms, 72 k-points, bands at 4 k-points): 13 s on 16 vCPUs (AMD EPYC).", "Our DFT code, r²SCAN DFPT Γ-point phonons, permittivity and Born charges with their ground state (24 atoms, 48 k-points, further k-points of its own for the field's response): 2.4 min on 16 vCPUs (AMD EPYC).", "pydefect, finite-size charge corrections, 22 runs: 2 to 4 s each on 4 vCPUs (AMD EPYC), summing to 63 s.", "Its runs, timed or not, include those on the perfect crystal, and any on an element, but not those behind its hull of competing phases."]}}